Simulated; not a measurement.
{"formula": "Zr2Ni2Ge", "space_group": "C2/c", "property": "orbital make-up of the electronic states", "method": {"name": "r²SCAN, with Löwdin's projections of the states", "program": "our DFT code", "known_error": "In our tests on 61 crystals, our DFT code and VASP agreed within 0.05 eV on a centre and 1 point on a share nine times in ten, but another choice of orbitals often changes a share by 10 to 60% of itself, and typically moves a centre by 0.1 eV, or by 0.3 for an early metal's d and 0.7 for a metal's p."}, "notes": ["Our DFT code projects the states on free atoms' orbitals, made orthogonal by Löwdin's method, and our own script averages over energy, so counts and shares are approximate.", "A shell's centre is the mean energy of the middle 80% of its filled states, over all its element's atoms, and its marks are the means around their 10% and 90% points. Its count includes its share of the bonds, so a formally empty shell has one too.", "Energies are from the Fermi level, and states are counted down to −12 eV, or −17 for Zr 4d, Ge 4s and Ge 4p. A shell may have gaps between its marks, so its centre is a mean and needn't be a level. Weight in a distant band can pull a mark far out, and the centre too.", "Densities of states are of both spins, and are converged to about 5%, except beside narrow peaks and in dips. Those at the Fermi level are averaged over about 0.1 eV, so beside a steep edge they take in its tail.", "The rest of the states lies in shells that aren't named, such as most elements' outer s, or in no orbital, as between the atoms. Most metals' empty p shells aren't projected on, so their neighbours' counts and shares take in part of that weight."], "values": {"filled_shells": {"Zr 4d": {"electrons_per_atom": 3.1, "centre_eV": -2.15, "lower_mark_eV": -5.1, "upper_mark_eV": -0.3}, "Ni 3d": {"electrons_per_atom": 8.8, "centre_eV": -2.37, "lower_mark_eV": -3.6, "upper_mark_eV": -1.2}, "Ge 4s": {"electrons_per_atom": 1.4, "centre_eV": -9.54, "lower_mark_eV": -10.4, "upper_mark_eV": -4.9}, "Ge 4p": {"electrons_per_atom": 3.2, "centre_eV": -3.61, "lower_mark_eV": -5.7, "upper_mark_eV": -0.8}}, "states_at_the_fermi_level_per_eV_per_atom": 0.84, "mean_states_per_eV_per_atom_in_ranges_from_the_fermi_level": {"−1.5 to 0 eV": 0.8, "−0.3 to 0 eV": 0.91, "0 to 0.3 eV": 0.8, "0 to 1.5 eV": 0.73}, "shares_at_the_fermi_level_percent": {"Zr 4d": 53, "Ni 3d": 28, "Ge 4p": 8, "Ge 4s": 1, "the rest": 11}, "states_at_the_fermi_level_per_eV_per_atom_of_its_element": {"Zr 4d": 1.11, "Ni 3d": 0.6, "Ge 4s": 0.026, "Ge 4p": 0.33}}, "structure": {"cell": {"a": 8.91, "b": 5.157, "c": 7.079, "beta": 103.78}, "sites": [["Zr", "8f", 0.1495, 0.1315, 0.147], ["Ni", "8f", 0.1346, 0.3728, 0.4985], ["Ge", "4e", 0, 0.6734, 0.25]], "relaxed_in": "r²SCAN", "starting_structure": "a calculated one from the Alexandria database"}, "ground_state": {"method": "r²SCAN", "program": "our DFT code", "energy_above_hull_meV_per_atom": 89, "magnetic_order": "none"}, "notes_on_the_results": {"notes": ["Within 1.5 eV of the Fermi level the density of states, per eV and atom and averaged over about 0.1 eV, is highest (1.04) at the lower end of that range. Within 1.5 eV of the Fermi level it is lowest (0.43) at the upper end of that range."]}, "run_times": {"this_property": ["Our DFT code, r²SCAN single point with density of states (10 atoms, 320 k-points, 2,250-point k-mesh for the density of states): 49 s on 16 vCPUs (AMD EPYC)."]}}